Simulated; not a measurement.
{"formula": "RbNaSe3", "space_group": "Cmc2_1", "property": "effective masses", "method": {"name": "r²SCAN+rVV10 without spin–orbit coupling or phonons, as the bare bands' conductivity masses, averaged over each edge's carriers at 300 K", "program": "The DFT code and BoltzTraP2 26.3.1", "known_error": "In our tests against HSE06 with spin–orbit coupling, r²SCAN's mean masses were 8% off for the electrons of 12 semiconductors and 13% off for the holes of nine, which were mostly too light."}, "notes": ["A carrier's mass is the harmonic mean over directions.", "The distance to the next band is the least at one k-point, among the states within 0.1 eV of the edge.", "Coordinates of k are in the reciprocal axes of the conventional cell.", "The remaining notes are on the crystal's structure and ground state.", "The gap in r²SCAN+rVV10 is typically 20 to 30% too narrow, by our tests."], "structure": {"cell": {"a": 7.569, "b": 9.775, "c": 7.908}, "sites": [["Rb", "4a", 0, 0.0094, 0], ["Na", "4a", 0, 0.3661, 0.0467], ["Se", "4a", 0, 0.332, 0.5853], ["Se", "8b", 0.2427, 0.2779, 0.7658]], "relaxed_in": "r²SCAN+rVV10", "starting_structure": "a calculated one, made by putting other elements into a structure from the Materials Project or the Crystallography Open Database and relaxing it with the learned potential PET-OMat"}, "values": {"electron_mass_mₑ": 0.57, "electron_masses_by_direction_mₑ": {"along a": 0.3, "along c": 0.53, "along b": 10}, "electron_density_of_states_mass_mₑ": 1.4, "effective_density_of_conduction_states_at_300_K_per_cm3": 4.2e+19, "conduction_bottom_at": "near k = (0, 0.67, 0)", "distance_to_the_next_conduction_band_eV": 0.52, "hole_mass_mₑ": 2.6, "hole_masses_by_direction_mₑ": {"along a": 1.3, "along c": 2.9, "along b": 17}, "hole_density_of_states_mass_mₑ": 4.7, "effective_density_of_valence_states_at_300_K_per_cm3": 2.5e+20, "valence_top_at": "near k = (0.58, 0, 0)", "distance_to_the_next_valence_band_eV": 0.09}, "ground_state": {"method": "r²SCAN+rVV10", "program": "dft", "energy_above_hull_meV_per_atom": 24, "magnetic_order": "none"}, "run_times": {"this_property": ["r²SCAN+rVV10 single point with band energies, 2 runs (10 atoms, 36 k-points): 9 s (bands at 1 k-point) and 13 s (bands at 42 k-points) on 4 vCPUs (AMD EPYC).", "r²SCAN+rVV10 single point with band energies, 5 runs (10 atoms, 36 k-points): from 16 s (bands at 246 k-points) to 55 s (bands at 252 k-points) on 16 vCPUs (Intel Xeon), summing to 3.1 min.", "BoltzTraP2, band interpolation and Boltzmann transport (10 atoms, 4 bands, 756 irreducible k-points): 18 s on 4 vCPUs (AMD EPYC).", "Together these used 52 vCPU-minutes."]}}